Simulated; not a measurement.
{"formula": "CuSe2", "space_group": "Pa-3", "property": "relaxed structure and formation energy", "method": {"name": "r²SCAN", "program": "dft", "known_error": "On compounds other than oxides and halides in our tests, it missed measured formation enthalpies by 0.06 eV per atom and volumes by 1.6% on average. Its competing phases and elements may have used any of our builds. Put on one zero, their energies agreed within 0.13 meV per atom in nine of ten, but about one magnetic run in fifty ended in another state."}, "notes": ["A learned potential took the relaxation's first steps, and DFT finished it. No distortion of lower symmetry was looked for, except any that an order of spins or orbitals brings, so the crystal may be unstable against one.", "The hull is built from a list of measured and predicted phases of these elements, in the same method. Most of those were relaxed by a learned potential and then loosely by DFT, which in a few left the potential's cell as it was.", "In our tests the cohesive energies of 22 transition metals missed by 0.4 eV per atom on average, and a compound carries its elements' errors in proportion.", "The states at the Fermi level are averaged over about 0.1 eV.", "The measured crystal that matches it was made under high pressure, and may be only metastable at normal pressure.", "The formation energy is relative to fcc Cu and trigonal Se.", "A real form can lie above another if it is made at high pressure or temperature. DFT can also misrank two forms, as r²SCAN puts rutile above anatase, and hcp Co above bcc."], "structure": {"cell": {"a": 6.132}, "sites": [["Cu", "4a", 0, 0, 0], ["Se", "8c", 0.3901, 0.3901, 0.3901]], "relaxed_in": "r²SCAN", "before_relaxation": {"source": "a measured one from the Crystallography Open Database", "space_group": "Pa-3", "cell": {"a": 6.116}, "sites": [["Cu", "4a", 0, 0, 0], ["Se", "8c", 0.3891, 0.3891, 0.3891]]}}, "values": {"formation_energy_eV_per_atom": -0.127, "energy_above_hull_meV_per_atom": 9, "cohesive_energy_eV_per_atom": 3.11, "band_gap_eV": 0.0, "states_at_fermi_level_per_eV_per_atom": 0.57, "unenhanced_sommerfeld_coefficient_mJ_per_K2_per_mol_of_atoms": 1.34, "density_g_per_cm3": 6.38, "volume_Å3_per_atom": 19.22, "magnetic_order": "none", "dimensions_of_bonding": 3, "is_polar": false, "nearest_neighbours_Å": {"Se–Se": 2.33, "Cu–Se": 2.58}, "neighbours": {"Cu": "6 Se at 2.58 Å [CuSe₆ octahedron, angles 86 to 94°]", "Se": "1 Se at 2.33 Å and 3 Cu at 2.58 Å"}, "lowest_mixture_of_other_formulas": [{"formula": "CuSe", "space_group": "P-3m1", "share_of_atoms": 0.667, "formation_energy_eV_per_atom": -0.203, "structure_is_from": "our own calculations"}, {"formula": "Se", "share_of_atoms": 0.333}], "energy_above_that_mixture_meV_per_atom": 9}, "measured": ["Measured at an unlisted temperature: a = 6.116 Å (Heyding and Murray, Canadian Journal of Chemistry, 1976; COD 9009854). That crystal was made under high pressure. The relaxed volume is 0.8% larger. In the measured cell, the relaxed fractional coordinates put every atom within 0.02 Å of its measured place.", "The measured superconducting critical temperature is 2.4 K, by resistivity and specific heat, on a single crystal (Kakihana et al., Journal of the Physical Society of Japan, 2019).", "Measured on CuSe2 (phase not stated): formation enthalpy -10.3 kcal/mol (298 K).", "Measured on CuSe2 (Pnnm): formation enthalpy -43.1 kJ/mol (powder, 298.15 K, calorimetry).", "Measured on CuSe2 (Pnnm): formation enthalpy -43.1 kJ/mol (at 298 K, by calorimetry).", "Measured on CuSe2 (Pnnm): volume 20.40 Å³/atom (diffraction).", "Measured on CuSe2 (Pnnm): volume 19.43 Å³/atom (diffraction)."], "notes_on_the_results": {"notes": ["Through its 6 Se, Cu shares corners with 12 Cu (Cu–Se–Cu 115°).", "Another structure of this formula, a measured one (COD 4105298) in space group Pnnm, lies 6 meV per atom below the crystal. That structure has a formation energy of −0.133 eV per atom and 19.5 Å³ per atom, and is listed with 6 atoms in its primitive cell. On its own mesh of k-points, that structure's gap is zero in r²SCAN.", "The relaxed crystal is itself among the listed phases, one from the Materials Project, and the Materials Project or the COD lists a sample in its space group.", "No lower state came from starting with parallel or opposed spins."]}, "run_times": {"relaxation_and_ground_state": ["The learned potential PET-MAD, first guess at the structure, which DFT may not use (12 atoms): 9 s on 4 vCPUs (Intel Xeon).", "r²SCAN single point, 6 runs (12 atoms): from 9 s (128 k-points, light settings) to 17 s (432 k-points) on 4 vCPUs (AMD EPYC), summing to 82 s.", "r²SCAN single point, 4 runs (spin-polarised, light settings): from 8 s (12 atoms, 128 k-points) to 24 s (24 atoms, 64 k-points) on 16 vCPUs (AMD EPYC), summing to 68 s.", "r²SCAN relaxation (12 atoms, 250 k-points, 4 steps): 8 s on 16 vCPUs (AMD EPYC).", "r²SCAN single point with band energies (12 atoms, 250 k-points, bands at 69 k-points): 11 s on 16 vCPUs (AMD EPYC).", "Together these used 29 vCPU-minutes."]}}